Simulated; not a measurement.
{"formula": "HfSiO4", "space_group": "I4_1/amd", "property": "a dopant's or impurity's charge states, levels and formation energy", "of": {"defect": "interstitial K"}, "series": ["Guests between the atoms in HfSiO4 (I4_1/amd)", "K between the atoms in different crystals"], "results": {"r²SCAN": {"method": {"name": "r²SCAN supercell at one k-point, searched from several starting structures in PBEsol, corrected for its size, and set against HSE06's band edges, with the energies of the states that are stable or nearly so from a larger supercell of 252 atoms", "program": "VASP 6.6.1 for the supercells and the alignment of the band edges, and our DFT code for the host's permittivities, gap in HSE06 and competing phases, with our own scripts for the search, the relaxations and the size correction", "known_error": "As it's run here, against 10 measured levels of interstitials (all in Si or Ge), this method was 0.08 eV off on average, or 7% of the gap (18% at worst), where guessing mid-gap is 27% off. Any that it didn't find in the gap (2) count as at its edge. That passed our mark. The tests of the method as it's run here weren't blind: the calculation, and our rules for which values count, were refined after results on those cases had been seen, though nothing was fitted to them. Formation energies were checked only for 8 interstitial 3d metals in Si, and were 0.43 eV (16%) from measured ones on average, and mostly too low.", "formation_energies": "They are VASP's, all raised by 0.04 eV, which is our DFT code's difference from it on single points at a charge of +1, each with its own elements. That is because VASP's PAW files here are lighter."}, "values": {"host_band_gap_in_HSE06_eV": 7.25, "stable_charges": [1], "further_charges_may_be_stable": true, "transition_levels": [], "formation_energy_with_fermi_level_at_valence_band_top_eV": {"+1": 2.73}, "formation_energy_with_fermi_level_in_mid_gap_eV": 6.36, "growth_for_these_energies": {"favours_the_defect": "most", "chemical_potentials_from_elements_at_0_K_eV": {"K": -1.13}, "in_equilibrium_with": ["elemental Si", "solid K₂HfSi₃O₉ from OQMD", "solid HfO₂ from the Materials Project"]}}, "bader_charges": {"method": "Bader's partition of r²SCAN's density in our DFT code, on VASP's structures and spins, in units of e. They are usually much smaller than formal charges.", "by_the_cell's_charge": {"+1": {"guest": 0.7, "nearest_neighbours": [{"element": "Hf", "count": 1, "mean_charge": 2.77, "in_the_perfect_crystal": 2.81}, {"element": "Si", "count": 1, "mean_charge": 3.3, "in_the_perfect_crystal": 3.32}, {"element": "O", "count": 6, "mean_charge": -1.53, "in_the_perfect_crystal": -1.53}]}, "−1": {"guest": 0.73, "nearest_neighbours": [{"element": "O", "count": 4, "mean_charge": -1.46, "in_the_perfect_crystal": -1.53}]}, "−3": {"guest": 0.7, "nearest_neighbours": [{"element": "O", "count": 6, "mean_charge": -1.55, "in_the_perfect_crystal": -1.53}]}}}, "second_code": {"method": "Our DFT code repeated the stable states in r²SCAN as single points on VASP's structures and spins, with its own PAW files and its own energies of the elements. It then searched each for a lower electronic state, with the spin free and the atoms held. The structures, the band edges, any change in a larger supercell and any hydrogen-like estimate are taken from the first calculation, so those aren't checked.", "formation_energy_from_the_elements_in_mid_gap": {"VASP_eV": 5.18, "dft_eV": 5.22, "difference_as_percent": 0.7}, "search_by_charge": {"+1": "It found no state more than 0.05 eV lower.", "−1": "It found no state more than 0.05 eV lower.", "−3": "It found no state more than 0.05 eV lower."}}}, "HSE06": {"method": {"name": "HSE06 supercell at one k-point, with the atoms relaxed from where r²SCAN left them after a search in PBEsol, and corrected for its size, with r²SCAN's changes of energy in a larger supercell of 252 atoms", "program": "Our DFT code, after the semilocal runs in VASP 6.6.1, with our own scripts for the search, the relaxations and the size correction", "known_error": "As it's run here, against 9 measured levels of interstitials (all in Si or Ge), this method was 0.13 eV off on average, or 12% of the gap (28% at worst), where guessing mid-gap is 26% off. Any that it didn't find in the gap (2) count as at its edge. That missed our pass mark, since it lacked over a fifth of the levels. It gave no value for 1 more. The tests of the method as it's run here weren't blind: the calculation, and our rules for which values count, were refined after results on those cases had been seen, though nothing was fitted to them."}, "values": {"host_band_gap_eV": 7.25, "stable_charges": [1], "further_charges_may_be_stable": true, "transition_levels": []}}, "DD-RSH-CAM": {"method": {"name": "DD-RSH-CAM supercell at one k-point, with the atoms relaxed from where r²SCAN left them after a search in PBEsol, and corrected for its size, with r²SCAN's changes of energy in a larger supercell of 252 atoms", "program": "Our DFT code, after the semilocal runs in VASP 6.6.1, with our own scripts for the search, the relaxations and the size correction", "known_error": "As it's run here, against 9 measured levels of interstitials (all in Si or Ge), this method was 0.23 eV off on average, or 20% of the gap (54% at worst), and mostly too high, where guessing mid-gap is 26% off. Any that it didn't find in the gap (2) count as at its edge. That missed our pass mark, since it lacked over a fifth of the levels. It gave no value for 1 more. The tests of the method as it's run here weren't blind: the calculation, and our rules for which values count, were refined after results on those cases had been seen, though nothing was fitted to them."}, "values": {"host_band_gap_eV": 8.89, "stable_charges": [1], "further_charges_may_be_stable": true, "transition_levels": []}}}, "agreement": "The functionals r²SCAN, HSE06 and DD-RSH-CAM agree that this defect can turn positive (a donor level), and that it is stable at a charge of +1. A level counts here however deep it is, and needn't dope the crystal. Further charges may be stable in each. These results aren't independent: the hybrids start from r²SCAN's structures and spins, or from each other's, and try no other charge, and r²SCAN takes HSE06's band edges.", "formation_energy_from_the_elements_in_mid_gap": {"about": "The guest comes from its element at 0 K, and any atom that it replaces returns to its own, so no compound limits their chemical potentials. The Fermi level is in the middle of HSE06's gap, and each method has its own lowest charge there. The elements have r²SCAN's structures and magnetic orders in each method, but for weak moments and moves worth under 0.05 eV, and any change that r²SCAN found in a larger supercell is added in each. Unless it's noted otherwise, the r²SCAN and rev-vdW-DF2 values are VASP's, shifted by our DFT code's difference from it on single points in r²SCAN. The HSE06 value comes from the same code and supercells as its levels, with no dispersion forces. The rev-vdW-DF2 value comes from single points in VASP on r²SCAN's structures and spins, at each charge within 0.5 eV of the lowest in r²SCAN. HSE06's and rev-vdW-DF2's formation energies haven't been checked against measurements.", "r²SCAN": {"program": "VASP, shifted towards our DFT code", "charge": 1, "energy_eV": 5.22}, "HSE06": {"program": "our DFT code", "charge": 1, "energy_eV": 5.51, "by_charge_with_fermi_level_at_valence_band_top_eV": {"+1": 1.89}}, "rev-vdW-DF2": {"program": "VASP, shifted towards our DFT code", "charge": 1, "energy_eV": 5.09}, "agreement": {"on_the_sign": "they agree", "spread_eV": 0.42, "spread_as_percent_of_the_mean_size": 8}}, "explaining_quantities": {"about": "These are for the first supercell, and the charges that came out stable, except those whose energy is only an estimate. Each functional relaxes from the last one's structure, and stops once it's predicted to gain under 8 meV more (16 in r²SCAN, after its first step), so distances may be a few hundredths of an Å off its own minimum, or still the last one's. One k-point can split bonds that should be equal, by as much as 6% for a soft centre in a narrow gap, and so a splitting of that size doesn't show a real distortion. A guest's move off its site may be false too. Orbitals are Kohn–Sham ones at the supercell's one k-point, which misses the band edges, and count from that functional's own valence-band top with no correction for the cell's charge, so they aren't transition levels. The nearest atoms needn't all be bonded.", "host_band_edges_on_r²SCAN's_structure_with_the_mean_potentials_aligned": {"r²SCAN": {"valence_band_top_eV": 0.0, "conduction_band_bottom_eV": 5.95}, "HSE06": {"valence_band_top_eV": -0.82, "conduction_band_bottom_eV": 6.43}}, "host_static_permittivity_in_r²SCAN_principal_values": [11.6, 11.6, 11.6], "r²SCAN": {"moments_and_shares": "within VASP's atomic spheres", "by_charge": {"+1": {"nearest_atoms_Å": {"O": [2.22, 2.22, 2.24, 2.25, 2.51, 2.53], "Si": [2.58], "Hf": [2.63]}, "largest_move_of_a_host_atom_Å": 0.46, "the_cell's_moment_μB": 0, "highest_filled_orbital": {"eV": -0.07, "percent_on_the_guest": 1}, "lowest_empty_orbital": {"eV": 5.11, "percent_on_the_guest": 17}}, "-1": {"is_settled": false, "nearest_atoms_Å": {"O": [2.2, 2.23, 2.33, 2.38], "Si": [2.72]}, "largest_move_of_a_host_atom_Å": 1.25, "the_cell's_moment_μB": 0, "highest_filled_orbital": {"eV": 2.73, "percent_on_the_guest": 0}, "lowest_empty_orbital": {"eV": 5.59, "percent_on_the_guest": 6}}, "-3": {"is_settled": false, "nearest_atoms_Å": {"O": [2.18, 2.25, 2.35, 2.36, 2.47, 2.6, 2.7], "Si": [2.69]}, "largest_move_of_a_host_atom_Å": 1.51, "the_cell's_moment_μB": 0, "highest_filled_orbital": {"eV": 4.45, "percent_on_the_guest": 3}, "lowest_empty_orbital": {"eV": 5.75, "percent_on_the_guest": 4}}}}, "HSE06": {"moments_and_shares": "Hirshfeld's and Voronoi's, in our DFT code", "by_charge": {"+1": {"nearest_atoms_Å": {"O": [2.22, 2.22, 2.23, 2.23, 2.52, 2.53], "Si": [2.56], "Hf": [2.63]}, "largest_move_of_a_host_atom_Å": 0.45, "the_cell's_moment_μB": 0, "highest_filled_orbital": {"eV": -0.07, "percent_on_the_guest": 0}, "lowest_empty_orbital": {"eV": 6.37, "percent_on_the_guest": 12}}, "-1": {"is_settled": false, "nearest_atoms_Å": {"O": [2.18, 2.21, 2.33, 2.39], "Si": [2.72]}, "largest_move_of_a_host_atom_Å": 1.26, "the_cell's_moment_μB": 0, "highest_filled_orbital": {"eV": 3.05, "percent_on_the_guest": 0}, "lowest_empty_orbital": {"eV": 6.86, "percent_on_the_guest": 4}}, "-3": {"is_settled": false, "nearest_atoms_Å": {"O": [2.18, 2.25, 2.35, 2.36, 2.47, 2.6, 2.72], "Si": [2.69]}, "largest_move_of_a_host_atom_Å": 1.51, "the_cell's_moment_μB": 0, "highest_filled_orbital": {"eV": 4.97, "percent_on_the_guest": 2}, "lowest_empty_orbital": {"eV": 7.01, "percent_on_the_guest": 3}}}}, "DD-RSH-CAM": {"moments_and_shares": "Hirshfeld's and Voronoi's, in our DFT code", "by_charge": {"+1": {"nearest_atoms_Å": {"O": [2.21, 2.21, 2.22, 2.23, 2.52, 2.54], "Si": [2.57], "Hf": [2.63]}, "largest_move_of_a_host_atom_Å": 0.44, "the_cell's_moment_μB": 0, "highest_filled_orbital": {"eV": -0.08, "percent_on_the_guest": 0}, "lowest_empty_orbital": {"eV": 8.01, "percent_on_the_guest": 11}}, "-1": {"is_settled": false, "nearest_atoms_Å": {"O": [2.17, 2.2, 2.32, 2.38], "Si": [2.71]}, "largest_move_of_a_host_atom_Å": 1.25, "the_cell's_moment_μB": 0, "highest_filled_orbital": {"eV": 3.54, "percent_on_the_guest": 0}, "lowest_empty_orbital": {"eV": 8.52, "percent_on_the_guest": 4}}, "-3": {"is_settled": false, "nearest_atoms_Å": {"O": [2.17, 2.24, 2.35, 2.35, 2.47, 2.61], "Si": [2.71]}, "largest_move_of_a_host_atom_Å": 1.51, "the_cell's_moment_μB": 0, "highest_filled_orbital": {"eV": 5.55, "percent_on_the_guest": 2}, "lowest_empty_orbital": {"eV": 8.65, "percent_on_the_guest": 3}}}}}, "structure": {"host": {"relaxed_in": "r²SCAN", "relaxed_by": "our DFT code", "origin_choice": 2, "cell": {"a": 6.581, "c": 5.971}, "sites": [["Hf", "4a", 0, 0.75, 0.125], ["Si", "4b", 0, 0.25, 0.375], ["O", "16h", 0, 0.0654, 0.1948]], "starting_structure": "a measured one from the Crystallography Open Database"}, "defect_in_r²SCAN": {"supercell_vectors_Å": [[6.581, -6.581, 5.971], [6.581, 6.581, 5.971], [-6.581, -6.581, 5.971]], "the_16_nearest_atoms_from_the_guest_by_charge_Å": {"+1": [["O", 2.13, 0.43, -0.44], ["O", -0.43, -2.13, 0.47], ["O", -1.91, 0.54, -1.04], ["O", -0.53, 1.9, 1.07], ["O", 0.47, -1.65, -1.83], ["O", 1.65, -0.47, 1.86], ["Si", -1.82, 1.82, 0.01], ["Hf", 1.86, -1.86, 0.01], ["Si", 1.82, 1.64, -1.49], ["Si", -1.64, -1.82, 1.51], ["O", 0.47, 1.53, -2.42], ["Hf", -1.7, -1.8, -1.52], ["Hf", 1.8, 1.7, 1.54], ["O", -1.53, -0.47, 2.45], ["O", -2.83, -1.72, 0.41], ["O", 1.73, 2.84, -0.38]], "-1, not settled": [["O", 0.18, 1.62, 1.48], ["O", -1.76, -0.15, -1.35], ["O", 2.28, -0.12, -0.46], ["O", -0.06, -2.35, 0.37], ["Si", -2.39, 1.2, -0.52], ["O", -1.29, 2.25, -1.17], ["O", 0.86, 1.03, -2.52], ["Si", 2.15, 1.12, -1.5], ["O", -2.42, 1.05, 1.11], ["O", -1.16, -0.97, 2.46], ["O", 2.0, -0.94, 1.87], ["Hf", 2.09, 1.22, 1.65], ["O", 0.79, -2.11, -1.9], ["Si", -1.26, -2.25, 1.47], ["Hf", 2.1, -2.23, -0.02], ["Hf", -1.34, -2.26, -1.58]], "-3, not settled": [["O", 1.92, 1.03, 0.11], ["O", -1.03, -1.8, 0.87], ["O", -2.22, 0.55, -0.55], ["O", -0.14, -1.78, -1.55], ["O", -0.84, 1.75, 1.53], ["O", 0.08, 1.72, -1.95], ["Si", 1.41, 2.06, -1.02], ["O", 1.14, -0.24, 2.44], ["Hf", 1.23, -2.49, 0.36], ["Si", -2.12, 1.8, 0.5], ["Hf", -2.21, -1.71, -1.01], ["Hf", 1.36, 1.77, 2.03], ["O", 2.35, -1.58, -1.37], ["Si", 1.17, -1.62, -2.48], ["Si", -2.16, -1.65, 2.0], ["O", 1.15, 3.26, 0.0]]}}}, "notes": {"on all the methods": ["Charges from +1 to −3 were calculated, in a supercell of 96 atoms whose images lie 11.1 Å apart. There, at one mean-value k-point, away from Γ, VASP relaxed 101 defect structures with PBEsol, and then, with r²SCAN, the best at each charge that the defect held. A relaxation stops, often at its first step in the second functional, once it is predicted to gain under 4 meV more in the first or 8 meV in the second (16 after its first step), and that gain is counted. One that runs out of steps may have up to 50 meV left. The size correction (after Kumagai and Oba) uses a static permittivity of 11.6. Of the structures in PBEsol, 68 began from random places, at charges of +1, 0, −1 and −3, and two of these came to no usable end. An earlier best structure at each such charge was also relaxed further in PBEsol, towards a tolerance of 0.2 meV. Where PBEsol left other forms near the best there, the lowest few were relaxed in r²SCAN too. Last, two in PBEsol began from the best structure of a nearby charge. That stage, with its finds carried to nearby charges, lowered the first supercell's own state by 1.72 eV at −1 and 3.80 eV at −3. Since the first supercell's size can decide between close structures, two more of them, at charges of +1 and −3, were relaxed in r²SCAN in a larger one too. No clearly lower state came of that.", "Only its likeliest places and some random ones were calculated, so a lower one may have been missed.", "A guest that takes a host atom's site, and leaves that atom between the others, can count as this defect too, but the search often misses such forms. The values aren't compared with those of the two as separate defects, which may cost less.", "Only the nearest neighbours are listed, so longer bonds may be left out.", "Every value leaves out spin–orbit coupling, which in r²SCAN hardly changes the host's gap.", "The host was relaxed with its symmetry kept. On a coarser k-mesh that both codes took, VASP's gap with the supercell's PAW files differs from our DFT code's in HSE06 by −0.108 eV (−1.5%), and in DD-RSH-CAM by −0.195 eV (−2.2%). The conduction-band bottom is set by our DFT code's gap, so depths below it from VASP's cells would change by as much against VASP's own.", "DD-RSH-CAM's share of exact exchange comes from the electronic permittivity in r²SCAN, and wasn't made self-consistent. Fitted to the screening in the random-phase approximation on r²SCAN's bands, its inverse range is 1.49 Å⁻¹.", "The search can still miss a lower structure. In 91 settled defects of a random sample, twelve further random starting structures at each charge that they held lowered the least energy at some Fermi level by over 0.1 eV in 11, in r²SCAN's first supercell. The median of those falls was 0.4 eV (17% of the gap), and the largest 1.9 eV. Counting unstable charges too, 27 of 424 states fell by over 0.1 eV. This record's search had one more round than was tested there, and how often that still misses a structure wasn't measured.", "To scale any error here, 0.1 eV is 1.4% of this crystal's gap in HSE06. The tests and other runs of ours that the methods' notes cite mostly used earlier builds of the programs."], "on r²SCAN": ["Aligned by the mean electrostatic potential, HSE06's valence-band top lies 0.82 eV below r²SCAN's, and its conduction-band bottom 0.48 eV above r²SCAN's, whose gap is 5.95 eV with the supercell's settings. Unless it is said below, a deep level stays put while those edges move, so its depth changes by that edge's shift.", "With r²SCAN, VASP also relaxed the states that are stable or nearly so in a larger supercell, of 252 atoms whose images lie 14.5 Å apart, and corrected them likewise. That changed their energies by −0.12 eV at +1, −0.13 eV at 0, −0.09 eV at −1 and +0.26 eV at −3. The results include those changes, while the structures and the relaxation that follows a capture are the first cell's. Any other charge takes the change of the nearest one that was repeated. Counting from the valence-band top, the first cell alone gave (+1/−1) at 5.26 eV; (−1/−3) unsettled at 6.81 eV. Not all of that is settled. A still larger cell might move the formation energy by up to as much again, either way.", "At a charge of +1, it has 6 O at 2.22 to 2.53 Å, 1 Si at 2.58 Å and 1 Hf at 2.63 Å. At a charge of −1, it has 4 O at 2.20 to 2.38 Å, and one Si atom has moved 1.2 Å away from it. At a charge of −3, it has 6 O at 2.18 to 2.60 Å, and one O atom has moved 1.5 Å off its site.", "From its element at 0 K, whatever else that would form, it costs 1.13 eV less.", "The following capture's numbers are only for information, and aren't settled, since the energy of one of its two charges isn't. At a charge of −1 the defect can capture a hole from the valence-band top, which frees 4.85 eV. The atoms then move, by 9.5 amu^½ Å in mass-weighted distance, and give 1.86 eV to phonons, so the emission peaks at 2.99 eV. Of that relaxation, 0.29 eV is the correction for the cell's size, mostly for the ions' polarisation beyond it. The motion and its forces are only those within the cell. Any error in HSE06's gap passes into these energies. So this capture's relaxation probably includes a step from one well to another, which one pair of parabolas doesn't describe, and no phonon energy, Huang–Rhys factor, barrier or width is given. This capture is at the level (0/−1), 4.85 eV above the valence-band top and 2.40 eV below the conduction-band bottom. That isn't among the levels above, since the state at a charge of 0 misses being stable by 0.43 eV where it comes nearest. In that state, with one unpaired electron and 92% of the atoms' spin on three Hf and one K, it has 6 O at 2.25 to 2.54 Å, 1 Si at 2.55 Å and 1 Hf at 2.62 Å.", "At a charge of +1 at least one starting structure didn't settle, or moved atoms too far out for this cell, and is left out. At a charge of −1 or −3 the defect has more electrons than its kind usually holds. The extra electrons may be trapped on the host's atoms beside it, and no run shows whether they would be lower if trapped far away. The search stops at a charge of −3, though the defect may have room for more electrons. So a level may be missing, and the formation energy too high where the Fermi level is high.", "These further numbers aren't settled. With a calculated band mass of 2.3 free-electron masses, a hydrogen-like model would bind the hole at a charge of −2 by roughly 2 eV, though it doesn't hold for so tight an orbit.", "A charge more negative than 0 would be unusual for this defect, and isn't counted. Whether a charge more negative than +1 is stable isn't known, since that turns on an energy that this method can't give.", "These numbers aren't settled, and are only for information. With the Fermi level at the valence-band top, the formation energy came out at 8.45 eV at a charge of 0, 13.29 eV at −1 and 27.25 eV at −3. Counted from the valence-band top, the runs put the level (+1/−1) at 5.28 eV and the level (−1/−3) at 6.98 eV.", "O₂ is taken as no richer than at 1000 K and 1 bar, and all else is at 0 K.", "HSE06 often makes so wide a gap too narrow, by a few tenths of an eV or, in the widest, by over 2 eV, so levels may lie further from one edge or both than is given, and one just inside the true gap may be missed. The edges' error also passes into the formation energies of charged states, and of those with a shallow or localised carrier.", "The chemical potentials rest on energies at 0 K in r²SCAN, by our DFT code, of the elements, the host and any competing phases, each relaxed within its symmetry and searched for lower magnetic states in small cells. Those phases were picked from lists of known and predicted crystals by earlier calculations and learned potentials' estimates, so one may have been missed. Unmeasured cells that seem to be only the host with a little of the guest weren't counted.", "The potentials depend on a compound of which our lists have no measured structure. If it isn't really so stable, the defect would usually cost less.", "Between the charges +1 and −1 this K's Bader charge changes by only 0.03 e, so the carriers that make that difference probably lie mostly on the host's atoms.", "Between the charges −1 and −3 this K's Bader charge changes by only 0.03 e, so the carriers that make that difference probably lie mostly on the host's atoms."], "on HSE06": ["Our DFT code then relaxed the perfect cell and four of the defect's structures in HSE06, on the same lattice. The perfect cell's atoms moved by up to 0.01 Å, which gained 0.07 eV, and the defect's structures were given the same moves beforehand. The valence-band top and the gap of 7.24 eV are HSE06's by our DFT code for the crystal's own cell, whose atoms were relaxed likewise, but on a k-mesh and with its symmetry kept. That hardly changed the gap.", "The study in r²SCAN has these doubts. A charge more negative than 0 would be unusual for this defect, and isn't counted. Whether a charge more negative than +1 is stable isn't known, since that turns on an energy that this method can't give. The hybrid started only from its structures, so a level beside a charge of −1 isn't settled here either.", "At each structure's end our DFT code searched for a lower electronic state, with the net spin free. The atoms were held in that search, so it can miss a state that is lower only once they have moved. For the states that count it found none more than 0.03 eV lower.", "With r²SCAN, VASP also relaxed the states that are stable or nearly so in a larger supercell, of 252 atoms whose images lie 14.5 Å apart, and corrected them likewise. That changed their energies by −0.12 eV at +1, −0.13 eV at 0, −0.09 eV at −1 and +0.26 eV at −3. HSE06 wasn't run in that cell, and its energies at those charges are given the same changes. Any other charge takes the change of the nearest one that was repeated.", "As the Fermi level rises through the gap, the defect's charge seems to go from +1 to −1, then −3. (+1/−1) isn't settled, and came out 5.34 eV above the valence-band top and 1.91 eV below the conduction-band bottom. It takes more than one electron at once (negative U), and there the charge 0 lies 0.54 eV higher. (−1/−3) isn't settled: at a charge of −2, its hole might trap itself in so polar a crystal, and no distortion that would trap it was calculated. Whatever that state's energy, the charges −1 and −3 cross 7.02 eV above the valence-band top and 0.23 eV below the conduction-band bottom. The charge of −1 may not be stable at all, since the state at a charge of −2 may lie lower.", "Counting from the valence-band top, the study from r²SCAN's energies, in the same gap, has (+1/−1) at 5.28 eV; (−1/−3) unsettled at 6.98 eV. Not all of that study's levels are settled.", "At a charge of +1, it has 6 O at 2.22 to 2.53 Å, 1 Si at 2.56 Å and 1 Hf at 2.63 Å. At a charge of −1, it has 4 O at 2.18 to 2.39 Å, and one Si atom has moved 1.3 Å away from it. At a charge of −3, it has 6 O at 2.18 to 2.60 Å, and one O atom has moved 1.5 Å off its site.", "The defect's own relaxation in HSE06 gained 0.01 eV at +1, 0.02 eV at 0, 0.02 eV at −1 and 0.03 eV at −3.", "At a charge of +1 at least one starting structure didn't settle, or moved atoms too far out for this cell, and is left out. At a charge of −1 or −3 the defect has more electrons than its kind usually holds. The extra electrons may be trapped on the host's atoms beside it, and no run shows whether they would be lower if trapped far away. The search stops at a charge of −3, though the defect may have room for more electrons. So a level may be missing where the Fermi level is high.", "HSE06 often makes so wide a gap too narrow, by a few tenths of an eV or, in the widest, by over 2 eV, so levels may lie further from one edge or both than is given, and one just inside the true gap may be missed."], "on DD-RSH-CAM": ["Our DFT code then relaxed the perfect cell and four of the defect's structures in DD-RSH-CAM, on the same lattice. The perfect cell's atoms moved by up to 0.01 Å, which gained 0.30 eV, and the defect's structures were given the same moves beforehand. The valence-band top and the gap of 8.89 eV are DD-RSH-CAM's by our DFT code for the crystal's own cell, whose atoms were relaxed likewise, but on a k-mesh and with its symmetry kept. That narrowed the gap by 0.03 eV. DD-RSH-CAM's share of exact exchange falls from 100% at short range to 27% at long range, which is the inverse of the crystal's electronic permittivity, and is half way between at 0.3 Å. Where a band edge is made of d levels whose shell isn't full, DD-RSH-CAM's gap can be far too wide: by 1 to 3 eV in the monoxides from MnO to NiO (Liu et al., 2020, J. Phys.: Condens. Matter 32, 015502). In our tests it is 0.7 eV too wide in TiO₂, whose shell is empty, and in LiCoO₂, whose cobalt has no moment, it is 6.5 eV where HSE06 gives 4.2.", "The study in r²SCAN has these doubts. A charge more negative than 0 would be unusual for this defect, and isn't counted. Whether a charge more negative than +1 is stable isn't known, since that turns on an energy that this method can't give. The hybrid started only from its structures, so a level beside a charge of −1 isn't settled here either.", "At each structure's end our DFT code searched for a lower electronic state, with the net spin free. The atoms were held in that search, so it can miss a state that is lower only once they have moved. For the states that count it found none more than 0.03 eV lower.", "With r²SCAN, VASP also relaxed the states that are stable or nearly so in a larger supercell, of 252 atoms whose images lie 14.5 Å apart, and corrected them likewise. That changed their energies by −0.12 eV at +1, −0.13 eV at 0, −0.09 eV at −1 and +0.26 eV at −3. DD-RSH-CAM wasn't run in that cell, and its energies at those charges are given the same changes. Any other charge takes the change of the nearest one that was repeated.", "As the Fermi level rises through the gap, the defect's charge seems to go from +1 to −1, then −3. (+1/−1) isn't settled, and came out 6.52 eV above the valence-band top and 2.37 eV below the conduction-band bottom. It takes more than one electron at once (negative U), and there the charge 0 lies 0.57 eV higher. (−1/−3) isn't settled: at a charge of −2, its hole might trap itself in so polar a crystal, and no distortion that would trap it was calculated. Whatever that state's energy, the charges −1 and −3 cross 8.20 eV above the valence-band top and 0.69 eV below the conduction-band bottom. The charge of −1 may not be stable at all, since the state at a charge of −2 may lie lower.", "Counting from the valence-band top, the study from r²SCAN's energies, in HSE06's gap of 7.2 eV, has (+1/−1) at 5.28 eV; (−1/−3) unsettled at 6.98 eV. That puts (+1/−1) 1.97 eV below HSE06's conduction-band bottom. Not all of that study's levels are settled.", "At a charge of +1, it has 6 O at 2.21 to 2.54 Å, 1 Si at 2.57 Å and 1 Hf at 2.63 Å. At a charge of −1, it has 4 O at 2.17 to 2.38 Å, and one Si atom has moved 1.3 Å away from it. At a charge of −3, it has 6 O at 2.17 to 2.61 Å, and one O atom has moved 1.5 Å off its site.", "The defect's own relaxation in DD-RSH-CAM gained 0.02 eV at +1, 0.02 eV at 0, 0.04 eV at −1 and 0.08 eV at −3.", "At a charge of +1 at least one starting structure didn't settle, or moved atoms too far out for this cell, and is left out. At a charge of −1 or −3 the defect has more electrons than its kind usually holds. The extra electrons may be trapped on the host's atoms beside it, and no run shows whether they would be lower if trapped far away. The search stops at a charge of −3, though the defect may have room for more electrons. So a level may be missing where the Fermi level is high."]}, "run_times": ["HSE06 single point, with a search for lower states, in our DFT code (96 atoms): 658 s on 8 vCPUs (AMD EPYC).", "HSE06 relaxation, with a search for lower states, in our DFT code, 3 runs (96 to 97 atoms): 410 to 1,163 s each on 8 vCPUs (AMD EPYC, Intel Xeon).", "HSE06 band edges of the host in our DFT code (12 atoms): 18 s on 16 vCPUs (AMD EPYC).", "HSE06 relaxation of the host's own cell in our DFT code (12 atoms): 39 s on 8 vCPUs (AMD EPYC).", "HSE06 band edges of the host in our DFT code (12 atoms): 88 s on 8 vCPUs (Intel Xeon).", "HSE06 relaxation, with a search for lower states, in our DFT code, 2 runs (97 atoms): 20 to 43 s each on one H200.", "DD-RSH-CAM single point, with a search for lower states, in our DFT code (96 atoms): 839 s on 8 vCPUs (AMD EPYC).", "DD-RSH-CAM relaxation, with a search for lower states, in our DFT code, 3 runs (96 to 97 atoms): 620 to 1,669 s each on 8 vCPUs (AMD EPYC).", "DD-RSH-CAM band edges of the host in our DFT code (12 atoms): 33 s on 16 vCPUs (AMD EPYC).", "DD-RSH-CAM relaxation of the host's own cell in our DFT code (12 atoms): 637 s on 8 vCPUs (Intel Xeon).", "DD-RSH-CAM band edges of the host in our DFT code (12 atoms): 148 s on 8 vCPUs (Intel Xeon).", "DD-RSH-CAM relaxation, with a search for lower states, in our DFT code, 2 runs (97 atoms): 33 to 79 s each on one H200.", "HSE06 single point of a reference in our DFT code (1 atoms): 16 s on 8 vCPUs (AMD EPYC).", "r²SCAN single point, with a search for lower states, in our DFT code, 4 runs (96 to 97 atoms): 58 to 128 s each on 8 vCPUs (AMD EPYC).", "r²SCAN single point of a reference in our DFT code (1 atoms): 4 s on 8 vCPUs (AMD EPYC).", "G₀W₀ of the host in our DFT code (12 atoms): 10 s on 16 vCPUs (AMD EPYC).", "G₀W₀ of a doped supercell in our DFT code, 2 runs (97 atoms): 73 to 180 s each on 16 vCPUs (AMD EPYC, Intel Xeon)."]}